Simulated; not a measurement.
{"formula": "PtHg", "space_group": "P4/mmm", "property": "relaxed structure and ground state", "method": {"name": "PBE+D3", "program": "dft", "in_general": "The crystal is relaxed with density functional theory in a plane-wave PAW code, using PBE+D3, with spin. That is PBE, a GGA functional, with the D3(BJ) correction for dispersion forces. DFT starts from a learned potential's guess (PET-MAD or PET-OMat) where that lies near the starting structure, and from the starting structure too where the guess goes far. A few collinear magnetic orders are tried wherever a moment survives, and the relaxation keeps the starting symmetry unless such an order lowers it. All this is at 0 K, for perfectly ordered crystals, without zero-point energy, spin–orbit coupling or a Hubbard U."}, "structure": {"cell": {"a": 2.988, "c": 3.896}, "sites": [["Pt", "1a", 0, 0, 0], ["Hg", "1d", 0.5, 0.5, 0.5]], "relaxed_in": "PBE+D3", "starting_structure": "a measured one from the Crystallography Open Database", "before_relaxation": {"space_group": "P4/mmm", "cell": {"a": 2.971, "c": 3.825}, "sites": [["Pt", "1a", 0, 0, 0], ["Hg", "1d", 0.5, 0.5, 0.5]]}}, "values": {"volume_Å3_per_atom": 17.4, "density_g_per_cm3": 18.88, "formation_energy_eV_per_atom": -0.01, "band_gap_eV": 0.0, "magnetic_order": "none"}, "measured": ["Measured at an unlisted temperature: a = 2.971 Å and c = 3.825 Å (Monatshefte für Chemie 84, 692, 1953; COD 1523215). The relaxed volume is 3.0% larger."], "notes_on_the_results": {"notes": ["Relaxed PtHg: space group P4/mmm, 2 atoms in the primitive cell, 17.40 Å³ per atom, 18.88 g/cm³", "Neighbours: Pt has 8 Hg at 2.87 Å and 4 Pt at 2.99 Å [cuboctahedron]. Hg has 8 Pt at 2.87 Å and 4 Hg at 2.99 Å [cuboctahedron].", "Formation energy: −0.010 eV per atom, from fcc Pt (space group Fm-3m) and bcc Hg (space group Im-3m; PBE+D3 puts this form 10 meV per atom lower than α-Hg).", "Magnetism: no moments. No lower state came from starting with parallel spins.", "Band gap (PBE+D3): none, so it is a metal. The density of states at the Fermi level, averaged over about 0.1 eV, is 0.26 per eV per atom."]}, "run_times": {"this_calculation": ["PBE+D3 single point, 4 runs (2 atoms): from 4 s (256 k-points, spin-polarised) to 4 s (1,536 k-points, spin-polarised, light settings) on 4 vCPUs (AMD EPYC), summing to 16 s.", "PBE+D3 relaxation, 2 runs (2 atoms): 12 s (2,592 k-points, 5 steps) and 13 s (5,808 k-points, 6 steps) on 4 vCPUs (AMD EPYC).", "PBE+D3 single point with band energies (2 atoms, 1,134 k-points, bands at 499 k-points): 6 s on 4 vCPUs (Intel Xeon).", "s-dftd3, D3 dispersion energies at several volumes (2 atoms): 1 s on 4 vCPUs (Intel Xeon).", "Together these used 3.2 vCPU-minutes."]}}